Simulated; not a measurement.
{"formula": "Cs2CdBr3Cl", "space_group": "Immm", "property": "Bader charges", "method": {"name": "r²SCAN+rVV10, with Bader's analysis of the density", "program": "our DFT code", "known_error": "In our tests on over 100 crystals, our DFT code's and VASP's mean charges of an element differed by 0.01 e in the median, and by about 0.3 e at most, in perchlorates, where our DFT code's match a calculation with all the electrons."}, "notes": ["Sites are numbered by element in the order of the structure's list, and are given only where an element's atoms differ by 0.05 e or more.", "A Bader charge is not an oxidation state: in a salt it's usually smaller, and in an alloy it also counts how the atoms share the space.", "Our own script averages the atoms' charges, and gives any maximum of the density on a bond between two like atoms of a non-metal or metalloid to those atoms.", "The remaining notes are on the crystal's structure and ground state.", "The gap of a halide in r²SCAN+rVV10 is typically 25 to 35% too narrow, by our tests."], "values": {"mean_charges_e": {"Cs": 0.85, "Cd": 1.13, "Br": -0.71, "Cl": -0.73}, "charges_of_unlike_sites_e": {"Br1": -0.67, "Br2": -0.72}, "mean_basin_volumes_Å3": {"Cs": 39.0, "Cd": 16.2, "Br": 40.5, "Cl": 30.1}}, "structure": {"cell": {"a": 5.298, "b": 5.478, "c": 17.569}, "sites": [["Cs", "4i", 0, 0, 0.3604], ["Cd", "2a", 0, 0, 0], ["Br", "2d", 0.5, 0, 0.5], ["Br", "4i", 0, 0, 0.1564], ["Cl", "2b", 0, 0.5, 0.5]], "relaxed_in": "r²SCAN+rVV10", "starting_structure": "a calculated one from the Alexandria database"}, "ground_state": {"method": "r²SCAN+rVV10", "program": "our DFT code", "energy_above_hull_meV_per_atom": 6, "magnetic_order": "none"}, "notes_on_the_results": {"notes": ["The basins leave out 4% of the cell, where the density is under 0.001 electrons per bohr³."]}, "run_times": {"this_property": ["Our DFT code, r²SCAN+rVV10 single point with Bader charges (7 atoms, 147 k-points): 29 s on 4 vCPUs (Intel Xeon)."]}}